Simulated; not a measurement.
{"formula": "Sr2Pd4PtSb3", "space_group": "P-4m2", "property": "plasma frequency and Fermi velocity", "method": {"name": "r²SCAN", "program": "The DFT code and BoltzTraP2 26.3.1", "known_error": "In our tests on 28 metals, its plasma frequencies missed the measured ones by 13% in the median and were mostly too high, most of all in the magnets Fe and FeSn, at 1.7 and 2.6 times the measured."}, "notes": ["BoltzTraP2 interpolated the bands from 594 irreducible k-points. The sums over the Fermi surface are at 300 K, without spin–orbit coupling. The plasma frequency is Drude's, unscreened. All electrons are taken to have one mean free path λ, which isn't calculated. Correlations that make electrons heavier are left out."], "structure": {"cell": {"a": 4.503, "c": 10.995}, "sites": [["Sr", "2g", 0, 0.5, 0.2604], ["Pd", "1a", 0, 0, 0], ["Pd", "1b", 0.5, 0.5, 0], ["Pd", "2g", 0, 0.5, 0.6347], ["Pt", "1c", 0.5, 0.5, 0.5], ["Sb", "1d", 0, 0, 0.5], ["Sb", "2g", 0, 0.5, 0.8705]], "relaxed_in": "r²SCAN", "starting_structure": "a calculated one from the Alexandria database"}, "values": {"plasma_frequency_eV": 4.36, "rms_fermi_velocity_1e5_m_per_s": 5.57, "resistivity_times_mean_free_path_1e-16_ohm_m2": 14.9, "lowest_plasma_frequency_eV": 2.87, "highest_plasma_frequency_eV": 4.94, "resistivity_times_mean_free_path_along_best_axis_1e-16_ohm_m2": 11.7, "resistivity_times_mean_free_path_along_worst_axis_1e-16_ohm_m2": 32.1}, "ground_state": {"method": "r²SCAN", "program": "dft", "energy_above_hull_meV_per_atom": 68, "magnetic_order": "none"}, "notes_on_the_results": {"notes": ["The plasma frequency is 4.94 eV in the ab plane and 2.87 along c, with a root mean square of 4.36. On their own k-mesh, these sums have 0.52 states per eV and atom at the Fermi level.", "The resistivity times λ is 11.7 × 10⁻¹⁶ Ω m² in the ab plane and 32.1 along c, with a harmonic mean of 14.9."]}, "run_times": {"this_property": ["r²SCAN single point with band energies (10 atoms, 196 k-points, bands at 42 k-points): 71 s on 4 vCPUs (Intel Xeon).", "r²SCAN single point with band energies, 6 runs (10 atoms, 196 k-points): from 13 s (bands at 105 k-points) to 60 s (bands at 320 k-points) on 16 vCPUs, summing to 3.2 min.", "BoltzTraP2, band interpolation and Boltzmann transport, 4 runs (10 atoms, 7 bands): from 6 s (42 irreducible k-points) to 9 s (594 irreducible k-points) on 4 vCPUs (Intel Xeon), summing to 28 s.", "Together these used 58 vCPU-minutes."]}}